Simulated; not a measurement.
{"formula": "C8H16CuN8Ni", "space_group": "P-1", "property": "magnetic ground state among collinear orders", "method": {"name": "r²SCAN+rVV10", "program": "dft", "known_error": "On insulators without a U in our tests, it told rightly whether a magnet has a net moment or is an antiferromagnet in 124 of 135, missed measured ordered moments by 0.4 μB on average, and gave an order to 9 of 22 that really have none. Its competing phases and elements may have used one too. Put on one zero, their energies agreed within 0.13 meV per atom in nine of ten, but about one magnetic run in fifty ended in another state."}, "notes": ["The moments are spins alone, and a site's is that within a sphere whose radius is about 0.4 of its atom's shortest bond.", "A label such as N1 counts that element's sites, in the structure's order.", "Without a U, the gap in r²SCAN+rVV10 of a compound with moments on an open d shell can be several times too narrow."], "caution": "Some of these results are doubtful; see the notes after them.", "values": {"magnetic_order": "ferromagnetic", "kind_of_order_is_decided_in_this_method": false, "net_moment_μB_per_formula_unit": 1.0, "magnetisation_T": 0.037, "site_moments_μB": {"Cu": 0.64, "N1": 0.03, "N2": 0.03}}, "structure": {"cell": {"a": 6.367, "b": 6.923, "c": 7.831, "alpha": 105.86, "beta": 91.54, "gamma": 107.15}, "sites": [["Cu", "1a", 0, 0, 0], ["Ni", "1h", 0.5, 0.5, 0.5], ["C", "2i", 0.2265, 0.0621, 0.7009], ["C", "2i", 0.2971, 0.2752, 0.8415], ["C", "2i", 0.2824, 0.5773, 0.4033], ["C", "2i", 0.4032, 0.247, 0.3226], ["N", "2i", 0.1132, 0.2819, 0.951], ["N", "2i", 0.1621, 0.898, 0.7937], ["N", "2i", 0.1444, 0.6174, 0.3324], ["N", "2i", 0.3412, 0.0918, 0.2037], ["H", "2i", 0.0103, 0.6997, 0.1232], ["H", "2i", 0.0805, 0.0489, 0.617], ["H", "2i", 0.0751, 0.7555, 0.7061], ["H", "2i", 0.1594, 0.4041, 0.0662], ["H", "2i", 0.3025, 0.8807, 0.844], ["H", "2i", 0.3365, 0.4028, 0.7784], ["H", "2i", 0.357, 0.042, 0.6169], ["H", "2i", 0.4436, 0.2923, 0.9275]], "relaxed_in": "r²SCAN+rVV10", "starting_structure": "a measured one from the Crystallography Open Database"}, "ground_state": {"method": "r²SCAN+rVV10", "program": "dft", "energy_above_hull_meV_per_atom": 163}, "notes_on_the_results": {"notes": ["The lowest orders that were compared lie within 1 meV per magnetic atom of each other, so in this method the crystal would order only below about 10 K, if at all, unless other pairs of spins couple more strongly.", "Its volume ends 8% smaller than in the measured structure from which it began. The calculation leaves out thermal and zero-point expansion.", "The magnetic order is undecided, since the lowest states are too close to rank with confidence. One of them has opposed spins and no net moment, and the values are for another.", "This is the lowest state found from nine collinear starts. With the full k-points, and relaxed only where that promised a gain, the best other state, in which the share of Cu–Cu pairs that are opposed is none at 6.37 Å, all at 6.92 Å and none at 7.83 Å, lies within 0.1 meV per Cu of it. The gap depends on the order: in r²SCAN+rVV10 and on the same k-points, another state, with opposed spins and no net moment, has a gap that is 0.06 eV wider."]}}